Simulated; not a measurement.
{"formula": "Ti2PdPtCu2Ga2", "space_group": "P-4m2", "property": "Bader charges", "method": {"name": "r²SCAN, with Bader's analysis of the density", "program": "our DFT code", "known_error": "In our tests on over 100 crystals, our DFT code's and VASP's mean charges of an element differed by 0.01 e in the median, and by about 0.3 e at most, in perchlorates, where our DFT code's match a calculation with all the electrons."}, "notes": ["A Bader charge is not an oxidation state: in a salt it's usually smaller, and in an alloy it also counts how the atoms share the space.", "Our own script averages the atoms' charges, and gives any maximum of the density on a bond between two like atoms of a non-metal or metalloid to those atoms.", "Electrons between the atoms, as in an electride, count as an atom's unless the density has a maximum there.", "The values leave out spin–orbit coupling."], "values": {"mean_charges_e": {"Ti": 1.47, "Pd": -1.16, "Pt": -1.59, "Cu": -0.3, "Ga": 0.21}, "mean_basin_volumes_Å3": {"Ti": 9.7, "Pd": 18.9, "Pt": 21.6, "Cu": 13.4, "Ga": 13.5}}, "structure": {"cell": {"a": 4.316, "c": 6.112}, "sites": [["Ti", "2g", 0, 0.5, 0.2517], ["Pd", "1a", 0, 0, 0], ["Pt", "1c", 0.5, 0.5, 0.5], ["Cu", "1b", 0.5, 0.5, 0], ["Cu", "1d", 0, 0, 0.5], ["Ga", "2g", 0, 0.5, 0.7546]], "relaxed_in": "r²SCAN", "starting_structure": "a calculated one from the Open Quantum Materials Database"}, "ground_state": {"method": "r²SCAN", "program": "our DFT code", "energy_above_hull_meV_per_atom": 39, "magnetic_order": "none"}, "run_times": {"this_property": ["Our DFT code, r²SCAN single point with Bader charges (8 atoms, 768 k-points): 46 s on 4 vCPUs (AMD EPYC)."]}}